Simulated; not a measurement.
{"formula": "La2Pd6Ge3", "space_group": "P-62m", "property": "optical response and colour of a metal", "method": {"name": "r²SCAN", "program": "dft", "known_error": "In our tests on 21 metals, its reflectance near 633 nm missed the measured one by 4 percentage points in the median, but by 19 to 28 in copper, TiN and AuAl₂, and in an earlier test by 38 in VN."}, "notes": ["The spectrum is that of independent particles, without local fields or spin–orbit coupling. The free electrons' damping isn't calculated, but taken as 0.1 eV. The transitions between bands are smeared by 0.1 eV, and their lifetimes, which would smooth peaks and dips, are left out.", "A reflectance is a flat surface's at normal incidence, and the colour is that of its mirror reflection in daylight. They and ε are means over polarisations. The film is free-standing and has that mean ε, and the sunlight is AM1.5G. The sphere is far smaller than the wavelength, and a value for a range is a mean over photon energy. The dip is the lowest clear local minimum from 390 to 750 nm, and its place is only rough.", "r²SCAN misplaces the f levels of La, so the transitions from or to them are unreliable.", "The lowest plasmon is taken as the first energy at which ε₁ rises through zero with an ε₂ under 2, or under 5 if that zero is sharp. The strongest peak of energy loss can lie far higher. Over 8 eV ε₁ often grazes zero, so the plasmon can be many eV wide, and another zero could have counted. Its energy hasn't been tested against measurement."], "values": {"unscreened_plasma_energy_of_free_electrons_eV": 3.14, "polarisation_of_plasmon_and_onset": "none, as they are those of the mean ε", "lowest_plasmon_eV": 12.13, "interband_onset_eV": null, "reflectance_percent": {"450 nm": 50, "550 nm": 53, "633 nm": 53, "650 nm": 54}, "permittivity_at_633_nm": {"ε1": 0.67, "ε2": 20}, "dip_in_reflectance": {"wavelength_nm": 580, "reflectance_percent": 52}, "interband_ε2": {"0.5 eV": 44, "0.75 eV": 41, "1 eV": 33, "1.25 eV": 26, "1.5 eV": 24, "2 eV": 20, "3 eV": 12, "5 eV": 6.9}, "colour_CIELAB": {"L*": 78, "a*": -3, "b*": 2, "C*": 4}, "sunlight_absorbed_by_an_opaque_piece_percent": 44, "daylight_through_a_10_nm_film_percent": 23, "width_of_hyperbolic_range_eV": 0.0, "absorption_of_a_small_sphere_in_water_um2_per_um3": {"400 to 700 nm": 17, "700 to 1350 nm": 5.4}, "mean_interband_ε2_from_800_to_2500_nm": 33}, "structure": {"cell": {"a": 7.452, "c": 4.436}, "sites": [["La", "2c", "1/3", "2/3", 0], ["Pd", "3f", 0.2099, 0, 0], ["Pd", "3g", 0.6994, 0, 0.5], ["Ge", "3g", 0.3645, 0, 0.5]], "relaxed_in": "r²SCAN", "starting_structure": "a calculated one from the Alexandria database"}, "ground_state": {"method": "r²SCAN", "program": "dft", "energy_above_hull_meV_per_atom": 46, "magnetic_order": "none"}, "notes_on_the_results": {"notes": ["The free electrons' plasma energy is 3.14 eV (3.1 across c and 3.2 along c). The mean ε₁ first rises through zero at 0.63 eV, but with an ε₂ of 43 that is too damped to count as a plasmon. The lowest zero that is sharp, or has little loss, is the plasmon at 12.13 eV.", "The mean ε₂ of the transitions between bands is already over 1 at 0.3 eV, the lowest energy that is looked at, so no onset is given. A clear window, in which it stays under 1 just above the plasmon, is looked for only where the plasmon lies under 5 eV.", "At 633 nm, by axis, ε is −0.76 + 20i across c and 3.5 + 21i along c. Depending on the polarisation, it reflects 54% across c and 52% along c, a contrast of 2 points.", "The absorption of a small sphere of it in water has no strong, clear peak between 0.5 and 5 eV, but rises to 71 μm² per μm³ by 5 eV. The sphere's plasmon needs ε₁ near −3.5 and a small ε₂.", "From 0.97 eV to 2.07 eV, ε₁ is negative for one polarisation and positive for another, and that is the widest of several such stretches. But to count as hyperbolic it has to be larger in size than ε₂ in both, and no such range is 0.05 eV wide. Within that stretch it comes nearest at 1.08 eV, where ε is −5.7 + 36i across c and 6.1 + 17i along c."]}, "run_times": {"this_property": ["r²SCAN single point with independent-particle optics (11 atoms, 360 k-points, 204 bands, k·p interpolation between the k-points): 4.4 min on 4 vCPUs (Intel Xeon)."]}}